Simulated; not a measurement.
{"material": "amorphous SiO₂/largely crystalline HfO₂ with an oxide layer of 50% Ce and 50% Y", "family": "dipole layers between amorphous silica and largely crystalline hafnia", "design": {"dopant": "Y", "codopant": "Ce", "share": 50}, "added_cations_1e14_per_cm2": {"Ce": 3.63, "Y": 3.63}, "method": "Learned potentials made this structure. NEP89 quenched the two films, and PET-MAD relaxed them, and then, with every mass set to 25 u, melted the middle of the stack at 5000 K, held it at 3200 K for 4.5 ps, cooled it to 1400 K in 9 ps and then to 100 K, and relaxed it. r²SCAN at 500 eV (PAW, Γ point, dipole correction) then relaxed it for up to 12 steps, towards 0.12 eV/Å. Atoms tagged 0 stayed where the potentials put them, and those tagged 2 moved as one body. The undoped stacks' and crystalline oxides' values were calculated beforehand in the DFT code, with the same PAW files. A threshold shift is the vacuum step of a blank, which is the same stack with a layer of HfO₂, less this stack's.", "check_against_measurements": "This method missed its check: for six elements, differences between mean shifts were 0.32 V off, where 0.25 was allowed and predicting no change gives 0.44. That supports a large change's direction, and not its size. The other quantities are unchecked. No measured shift was compared for Ce. Measured with Y alone, in other stacks: −0.14 V for 0.1 nm of its oxide, and −0.22 V for 0.7 nm (Zheng et al., IEEE Transactions on Electron Devices, 2022).", "limits": "There is no silicon channel, gate metal or fixed charge, and the layer was put at the interface by hand. The potentials have no explicit long-range electrostatics. PET-MAD's energies favour large dipoles more than r²SCAN's do, so it probably exaggerates differences between layers. The slab's free faces can set its gap. The melt's height is fixed by an assumed volume for each oxide, which the added thickness mostly repeats.", "note": "This is one small glass. Its step scatters from glass to glass by 0.6 to 1.2 V, depending on the layer, so only the mean of many is a prediction. A state's shares are as the DFT code divides it among the atoms, and another division would give other shares.", "zero_of_the_shifts": "The blank only adds HfO₂ to HfO₂, which should shift nothing, yet its vacuum step lies 0.26 ± 0.05 V from that of the stack with no layer, for an unknown cause. So the zero of these shifts is unsure by about that much, and those from the blank were mostly more negative than the measured ones.", "threshold_shift_of_all_cells_V": {"mean": -0.413, "standard_error": 0.062, "cells": 125, "mean_from_the_stack_with_no_layer": -0.145}, "r2SCAN": {"vacuum_step_hafnia_less_silica_eV": -1.012, "slab_gap_eV": 0.658, "highest_filled_state_shares": {"O": 0.93, "Si": 0.01, "Hf": 0.04, "Y": 0.02, "Ce": 0.0}, "lowest_empty_state_shares": {"O": 0.04, "Si": 0.0, "Hf": 0.0, "Y": 0.0, "Ce": 0.95}, "threshold_shift_V": -0.916, "largest_force_left_eV_per_angstrom": 0.318, "dopants": {"Ce": {"effective_coordination_number": 4.05, "oxygen_bond_angstrom": 2.199, "share_of_its_oxygens_on_Si": 0.53, "share_of_its_oxygens_on_Hf": 0.53}, "Y": {"effective_coordination_number": 5.47, "oxygen_bond_angstrom": 2.272, "share_of_its_oxygens_on_Si": 0.26, "share_of_its_oxygens_on_Hf": 0.87}}, "Si_O_Si_bridges": 37, "oxygens_on_one_Si": 22, "O_O_bonds": 0}, "structure_from_the_learned_potentials": {"cell_angstrom": [10.5, 10.5, 29.0], "elements": "O O O O Si O O Si Si Si O O Si O O O O Si Si O O O O O Si Si O Si O O O O O Si Si Si O Si Si Si Si O O O O O O Si O O O O O O O O O O Si Si Si O O Si O O Si O O O Si O O O O O Hf O O Hf O O O O Hf O O O O O O O Hf O Hf O Hf O O Hf O O Hf Hf Hf Hf O Hf Hf O O Hf O O Hf O O O O O O Hf Hf O Hf O O O O O Hf Hf Hf O O Hf O Hf O O Hf O O O O Y O Ce O O O O O O O Ce Ce O O Y Ce Y Y O O O", "tags": "1011010000011000100100010110010101111111100011011001010111101110100100012111122221221221111122111222111211122112121221212111211212122222122112221111111111111111111111", "positions_angstrom": [[4.581, 7.926, 10.077], [8.428, 9.501, 7.256], [1.395, 2.546, 9.291], [3.211, 0.641, 16.066], [6.46, 1.243, 5.779], [2.902, 6.207, 15.283], [7.334, 5.438, 5.496], [0.918, 10.482, 6.293], [5.293, 10.36, 8.024], [8.407, 6.592, 5.955], [3.147, 2.494, 5.862], [8.562, 8.77, 15.123], [5.988, 8.625, 10.543], [2.041, 4.934, 5.832], [6.105, 4.55, 7.746], [6.341, 0.931, 7.372], [1.435, 2.038, 13.852], [0.314, 2.493, 8.106], [7.405, 8.448, 7.951], [0.351, 0.188, 9.798], [0.814, 1.424, 7.016], [8.409, 8.034, 5.124], [5.873, 8.886, 7.563], [7.421, 4.883, 11.343], [0.693, 5.272, 6.7], [3.31, 8.974, 13.515], [5.368, 4.367, 15.1], [3.574, 0.929, 5.908], [9.287, 2.164, 8.499], [6.46, 7.284, 11.533], [3.861, 0.274, 7.383], [3.367, 0.1, 13.16], [2.281, 0.068, 5.395], [0.913, 9.334, 9.119], [3.048, 7.939, 10.559], [10.451, 2.723, 14.085], [0.3, 6.966, 13.715], [0.734, 6.482, 9.495], [0.868, 1.572, 10.48], [5.857, 2.922, 14.518], [1.859, 6.22, 16.511], [7.872, 6.982, 7.447], [10.147, 10.115, 5.345], [5.003, 0.852, 5.109], [6.003, 9.667, 11.82], [0.082, 8.001, 9.524], [0.218, 3.897, 7.365], [5.96, 5.69, 11.364], [2.408, 9.171, 9.717], [9.927, 5.966, 5.929], [1.153, 6.205, 7.928], [2.949, 8.187, 12.149], [7.592, 0.254, 5.119], [5.318, 10.339, 9.633], [3.555, 4.084, 7.873], [2.197, 1.44, 11.419], [5.048, 5.516, 12.687], [5.124, 5.254, 9.997], [1.878, 0.795, 12.917], [6.264, 4.364, 6.114], [7.876, 1.614, 13.162], [7.31, 0.258, 13.828], [2.191, 6.6, 10.247], [4.898, 4.13, 8.786], [3.587, 8.962, 17.482], [6.743, 2.852, 5.664], [3.355, 4.049, 6.247], [10.126, 4.101, 13.373], [0.94, 9.397, 7.497], [4.732, 4.597, 5.559], [8.635, 9.6, 5.646], [7.311, 8.553, 9.56], [4.676, 9.242, 22.075], [9.096, 1.829, 17.94], [6.048, 2.121, 15.937], [3.414, 3.95, 20.26], [10.379, 8.808, 13.951], [7.444, 0.495, 23.835], [2.147, 9.24, 21.869], [0.904, 2.242, 23.457], [7.444, 7.498, 23.847], [8.894, 0.648, 20.293], [7.444, 3.991, 23.841], [5.001, 3.996, 23.884], [1.906, 9.724, 16.521], [5.001, 7.49, 23.886], [4.68, 2.244, 22.07], [2.886, 5.933, 17.828], [6.296, 0.98, 19.196], [8.838, 4.007, 20.296], [0.882, 3.325, 18.832], [1.169, 0.017, 18.307], [6.149, 2.243, 23.464], [9.923, 9.241, 22.078], [4.686, 2.368, 19.783], [6.582, 9.875, 16.235], [7.926, 2.319, 19.53], [5.002, 0.494, 23.886], [7.396, 5.751, 21.886], [6.148, 9.242, 23.467], [0.624, 5.182, 16.63], [1.076, 7.675, 16.911], [9.986, 3.682, 17.394], [0.899, 5.743, 23.46], [7.646, 5.566, 19.598], [9.929, 7.578, 18.232], [8.828, 9.237, 17.858], [3.561, 7.492, 22.355], [6.144, 5.743, 23.467], [8.836, 8.312, 12.582], [0.772, 10.161, 12.716], [8.808, 7.494, 22.368], [7.393, 1.774, 11.6], [7.394, 9.244, 21.882], [4.814, 6.306, 14.543], [4.678, 5.744, 22.067], [10.257, 3.996, 23.888], [5.405, 6.638, 16.585], [2.198, 7.496, 23.833], [6.794, 7.083, 14.582], [9.924, 5.746, 22.074], [2.195, 5.566, 19.752], [7.173, 7.936, 16.486], [3.391, 0.837, 20.169], [3.564, 3.994, 22.352], [5.0, 2.33, 13.251], [10.131, 2.686, 15.699], [2.151, 2.245, 21.869], [6.3, 3.584, 19.72], [2.198, 3.989, 23.826], [4.481, 7.386, 18.346], [3.566, 0.493, 22.352], [8.812, 3.994, 22.367], [10.258, 0.494, 23.886], [9.927, 2.246, 22.074], [0.903, 9.24, 23.459], [8.547, 7.428, 20.071], [8.815, 0.494, 22.364], [2.198, 0.49, 23.823], [3.41, 7.154, 20.099], [7.11, 8.733, 13.382], [2.148, 5.749, 21.873], [10.255, 7.491, 23.891], [7.4, 2.248, 21.88], [9.427, 1.505, 13.614], [9.535, 5.944, 12.408], [4.35, 2.651, 17.905], [8.444, 3.229, 10.176], [4.719, 8.38, 14.029], [10.112, 2.337, 11.142], [0.436, 6.326, 19.399], [8.0, 4.152, 17.918], [6.116, 8.53, 18.355], [10.221, 5.495, 10.278], [5.83, 5.9, 18.98], [1.146, 1.391, 19.738], [4.954, 0.434, 17.08], [0.157, 10.148, 15.608], [2.146, 8.848, 14.622], [7.516, 9.5, 19.649], [5.024, 1.342, 11.366], [5.758, 4.25, 17.318], [8.734, 0.424, 16.101], [8.398, 6.596, 17.544], [7.378, 2.975, 13.928], [5.176, 2.739, 9.623]]}, "structure_after_r2SCAN": {"cell_angstrom": [10.5, 10.5, 29.0], "elements": "O O O O Si O O Si Si Si O O Si O O O O Si Si O O O O O Si Si O Si O O O O O Si Si Si O Si Si Si Si O O O O O O Si O O O O O O O O O O Si Si Si O O Si O O Si O O O Si O O O O O Hf O O Hf O O O O Hf O O O O O O O Hf O Hf O Hf O O Hf O O Hf Hf Hf Hf O Hf Hf O O Hf O O Hf O O O O O O Hf Hf O Hf O O O O O Hf Hf Hf O O Hf O Hf O O Hf O O O O Y O Ce O O O O O O O Ce Ce O O Y Ce Y Y O O O", "tags": "1011010000011000100100010110010101111111100011011001010111101110100100012111122221221221111122111222111211122112121221212111211212122222122112221111111111111111111111", "positions_angstrom": [[4.662, 7.933, 9.992], [8.428, 9.501, 7.256], [1.34, 2.485, 9.345], [2.937, 0.185, 16.528], [6.46, 1.243, 5.779], [2.939, 5.645, 15.294], [7.334, 5.438, 5.496], [0.918, 10.482, 6.293], [5.293, 10.36, 8.024], [8.407, 6.592, 5.955], [3.147, 2.494, 5.862], [8.554, 8.305, 15.131], [6.099, 8.286, 10.651], [2.041, 4.934, 5.832], [6.105, 4.55, 7.746], [6.341, 0.931, 7.372], [1.431, 1.614, 14.017], [0.314, 2.493, 8.106], [7.405, 8.448, 7.951], [0.272, 0.136, 9.81], [0.814, 1.424, 7.016], [8.409, 8.034, 5.124], [5.873, 8.886, 7.563], [7.352, 4.545, 11.251], [0.693, 5.272, 6.7], [3.336, 8.638, 13.479], [5.444, 3.924, 15.133], [3.574, 0.929, 5.908], [9.287, 2.164, 8.499], [6.456, 6.946, 11.543], [3.861, 0.274, 7.383], [3.33, -0.209, 13.136], [2.281, 0.068, 5.395], [0.928, 9.321, 9.126], [3.117, 7.886, 10.464], [10.449, 2.341, 14.09], [0.374, 6.647, 13.593], [0.788, 6.464, 9.498], [0.703, 1.544, 10.512], [5.927, 2.485, 14.559], [1.904, 5.572, 16.532], [7.872, 6.982, 7.447], [10.147, 10.115, 5.345], [5.003, 0.852, 5.109], [6.021, 9.386, 11.851], [0.134, 7.978, 9.541], [0.218, 3.897, 7.365], [5.925, 5.382, 11.376], [2.44, 9.178, 9.728], [9.927, 5.966, 5.929], [1.153, 6.205, 7.928], [3.013, 7.964, 12.063], [7.592, 0.254, 5.119], [5.255, 10.508, 9.616], [3.555, 4.084, 7.873], [1.975, 1.296, 11.519], [5.062, 5.123, 12.7], [5.035, 5.233, 10.0], [1.806, 0.459, 12.943], [6.264, 4.364, 6.114], [7.933, 1.266, 13.089], [7.502, -0.08, 13.859], [2.308, 6.552, 10.098], [4.898, 4.13, 8.786], [3.598, 8.359, 17.335], [6.743, 2.852, 5.664], [3.355, 4.049, 6.247], [10.279, 3.806, 13.535], [0.94, 9.397, 7.497], [4.732, 4.597, 5.559], [8.635, 9.6, 5.646], [7.313, 8.478, 9.577], [4.712, 8.807, 22.053], [8.743, 1.315, 17.845], [6.076, 1.573, 15.897], [3.394, 3.544, 20.21], [10.307, 8.423, 13.89], [7.481, 0.06, 23.812], [2.184, 8.805, 21.847], [0.941, 1.807, 23.435], [7.481, 7.063, 23.824], [8.933, 0.172, 20.255], [7.481, 3.556, 23.819], [5.038, 3.561, 23.861], [1.817, 9.06, 16.525], [5.038, 7.055, 23.864], [4.717, 1.809, 22.048], [2.975, 5.444, 17.847], [6.203, 0.482, 19.297], [8.851, 3.538, 20.252], [0.698, 2.089, 18.723], [0.853, -1.316, 18.485], [6.186, 1.808, 23.441], [9.96, 8.806, 22.056], [4.608, 1.928, 19.708], [6.382, 9.268, 15.929], [7.861, 1.853, 19.56], [5.039, 0.06, 23.864], [7.432, 5.316, 21.864], [6.185, 8.807, 23.445], [0.833, 4.365, 16.723], [1.038, 6.987, 16.816], [9.955, 3.013, 17.36], [0.936, 5.308, 23.437], [7.882, 5.224, 19.489], [10.092, 7.365, 18.345], [8.611, 8.805, 17.744], [3.598, 7.057, 22.332], [6.181, 5.308, 23.445], [8.728, 7.928, 12.629], [0.765, 9.776, 12.724], [8.845, 7.059, 22.346], [7.269, 1.402, 11.582], [7.431, 8.809, 21.86], [4.846, 5.858, 14.579], [4.715, 5.309, 22.045], [10.294, 3.561, 23.866], [5.47, 6.118, 16.618], [2.234, 7.06, 23.811], [6.795, 6.637, 14.608], [9.961, 5.311, 22.052], [2.274, 5.228, 19.782], [7.243, 7.471, 16.54], [3.314, 0.313, 20.079], [3.601, 3.558, 22.329], [5.013, 1.93, 13.31], [9.884, 2.103, 15.624], [2.188, 1.81, 21.847], [6.244, 3.088, 19.598], [2.235, 3.554, 23.804], [4.552, 6.904, 18.316], [3.603, 0.058, 22.33], [8.849, 3.56, 22.344], [10.294, 0.059, 23.864], [9.964, 1.811, 22.052], [0.94, 8.805, 23.436], [8.688, 7.095, 20.092], [8.852, 0.059, 22.341], [2.234, 0.055, 23.8], [3.484, 6.783, 20.092], [7.046, 8.392, 13.554], [2.185, 5.314, 21.851], [10.292, 7.056, 23.868], [7.437, 1.813, 21.858], [9.529, 1.261, 13.239], [9.623, 5.523, 12.386], [4.387, 2.182, 17.834], [8.028, 2.834, 10.007], [4.725, 7.969, 13.98], [9.878, 2.355, 11.002], [0.486, 5.854, 19.335], [8.099, 3.796, 17.853], [6.052, 8.211, 18.276], [10.347, 5.474, 10.321], [6.03, 5.546, 19.004], [1.11, 0.41, 19.784], [4.897, -0.123, 17.061], [0.113, 9.663, 15.642], [2.211, 8.455, 14.614], [7.462, 9.075, 19.638], [4.944, 1.077, 11.399], [5.842, 3.809, 17.37], [8.607, -0.054, 16.085], [8.556, 6.255, 17.637], [7.418, 2.588, 13.905], [5.354, 2.768, 9.628]]}, "run_times": ["melt and quench of 2 cells with the learned potential PET-MAD, 64 runs (166 atoms): 2,122 to 6,489 s each on 4 vCPUs (AMD EPYC, Intel Xeon).", "r²SCAN relaxation, 128 runs (166 atoms): 437 to 18,633 s each on 16 vCPUs (AMD EPYC, Intel Xeon).", "HSE06 single point, 4 runs (166 atoms): 492 to 839 s each on 16 vCPUs (AMD EPYC)."]}